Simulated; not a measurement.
{"formula": "Ni3Al5", "space_group": "C2/c", "property": "Bader charges", "method": {"name": "r²SCAN, with Bader's analysis of the density", "program": "our DFT code", "known_error": "In our tests on over 100 crystals, our DFT code's and VASP's mean charges of an element differed by 0.01 e in the median, and by about 0.3 e at most, in perchlorates, where our DFT code's match a calculation with all the electrons."}, "notes": ["Sites are numbered by element in the order of the structure's list, and are given only where an element's atoms differ by 0.05 e or more.", "A Bader charge is not an oxidation state: in a salt it's usually smaller, and in an alloy it also counts how the atoms share the space.", "Our own script averages the atoms' charges, and gives any maximum of the density on a bond between two like atoms of a non-metal or metalloid to those atoms.", "Electrons between the atoms, as in an electride, count as an atom's unless the density has a maximum there."], "structure": {"cell": {"a": 9.891, "b": 9.115, "c": 4.999, "beta": 113.63}, "sites": [["Ni", "4e", 0, 0.0175, 0.25], ["Ni", "8f", 0.1414, 0.3152, 0.5517], ["Al", "4e", 0, 0.5246, 0.25], ["Al", "8f", 0.1059, 0.2123, 0.0384], ["Al", "8f", 0.2221, 0.0573, 0.6894]], "relaxed_in": "r²SCAN", "starting_structure": "a calculated one from the Alexandria database"}, "values": {"mean_charges_e": {"Ni": -2.61, "Al": 1.56}, "charges_of_unlike_sites_e": {"Al1": 1.64, "Al2": 1.56, "Al3": 1.53}, "mean_basin_volumes_Å3": {"Ni": 21.7, "Al": 7.7}}, "ground_state": {"method": "r²SCAN", "program": "our DFT code", "energy_above_hull_meV_per_atom": 114, "magnetic_order": "none"}, "run_times": {"this_property": ["Our DFT code, r²SCAN single point with Bader charges (16 atoms, 486 k-points): 24 s on 16 vCPUs (AMD EPYC)."]}}